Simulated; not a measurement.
{"formula": "K2AgVS4", "space_group": "Fddd", "property": "relaxed structure and ground state", "method": {"name": "r²SCAN", "program": "VASP 6.6.1", "in_general": "The crystal is relaxed with density functional theory in VASP, a plane-wave PAW code, using r²SCAN, a meta-GGA functional, with spin. DFT starts from a learned potential's guess (PET-MAD or PET-OMat) where that lies near the starting structure, and from the starting structure too where the guess goes far. A few collinear magnetic orders are tried wherever a moment survives, and the relaxation keeps the starting symmetry unless such an order lowers it. All this is at 0 K, for perfectly ordered crystals, without zero-point energy, spin–orbit coupling, a Hubbard U or long-range dispersion forces. VASP gives the energies, forces and stresses, and our own optimiser moves the atoms and the cell, with the stress corrected for the finite cutoff."}, "structure": {"origin_choice": 2, "cell": {"a": 5.802, "b": 13.041, "c": 22.32}, "sites": [["K", "16g", 0.125, 0.125, 0.4438], ["Ag", "8a", 0.125, 0.125, 0.125], ["V", "8b", 0.125, 0.125, 0.625], ["S", "32h", 0.0777, 0.275, 0.9322]], "relaxed_in": "r²SCAN", "starting_structure": "a measured one from the Crystallography Open Database", "before_relaxation": {"space_group": "Fddd", "origin_choice": 2, "cell": {"a": 5.807, "b": 12.939, "c": 22.296}, "sites": [["K", "16g", 0.125, 0.125, 0.4442], ["Ag", "8a", 0.125, 0.125, 0.125], ["V", "8b", 0.125, 0.125, 0.625], ["S", "32h", 0.0781, 0.2739, 0.9324]]}}, "values": {"volume_Å3_per_atom": 26.39, "density_g_per_cm3": 2.87, "formation_energy_eV_per_atom": -1.123, "cohesive_energy_eV_per_atom": 3.74, "band_gap_eV": 1.54, "least_direct_gap_eV": 1.63, "magnetic_order": "none"}, "measured": ["Measured at an unlisted temperature: a = 5.807 Å, b = 12.939 Å and c = 22.296 Å (Bensch and Dürichen, Chemische Berichte, 1996; COD 1509426). The relaxed volume is 0.8% larger. In the measured cell, the relaxed fractional coordinates put every atom within 0.02 Å of its measured place."], "notes_on_the_results": {"notes": ["Relaxed K₂AgVS₄: space group Fddd, 16 atoms in the primitive cell, 26.39 Å³ per atom, 2.87 g/cm³", "Neighbours: K has 8 S at 3.28 to 3.74 Å. Ag has 4 S at 2.51 Å and 2 V at 2.90 Å [AgS₄ tetrahedron, angles 93 to 119°]. V has 4 S at 2.17 Å and 2 Ag at 2.90 Å [VS₄ tetrahedron, angles 106 to 114°]. S has 1 V at 2.17 Å, 1 Ag at 2.51 Å (V–S–Ag 76°) and 4 K at 3.28 to 3.74 Å. The shortest K–Ag distance is 3.88 Å and K–V 3.88 Å.", "Formation energy: −1.123 eV per atom, from bcc K (space group Im-3m), fcc Ag (space group Fm-3m), bcc V (space group Im-3m) and orthorhombic S₈ (space group Fddd).", "Magnetism: no moments survive from a start with parallel spins.", "Band gap (r²SCAN): 1.54 eV, indirect, from a point near k = (0.49, 0, 0) to Γ. The least direct gap is 1.63 eV, at a point near k = (0.49, 0, 0). Here k is in the reciprocal axes of the conventional cell."]}, "run_times": {"this_calculation": ["VASP, r²SCAN single point (16 atoms, 15 k-points, spin-polarised, light settings): 5.3 min on 4 vCPUs (Intel Xeon).", "VASP, r²SCAN single point (16 atoms, 75 k-points): 3.7 min on 16 vCPUs (Intel Xeon).", "The learned potential PET-OMat, finite-difference Hessian to precondition DFT's relaxation (16 atoms): 10 s on 4 vCPUs (AMD EPYC).", "VASP, r²SCAN relaxation (16 atoms, 15 k-points, 4 steps): 5.7 min on 16 vCPUs (Intel Xeon).", "VASP, r²SCAN single point with band energies (16 atoms, 20 k-points, bands at 91 k-points): 13 min on 16 vCPUs (AMD EPYC).", "Together these used 6.4 vCPU-hours."]}}